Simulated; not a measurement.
{"reaction": "InCl2(NSi2H6) → InCl2 + NSi2H6", "what": "Loss of NSi2H6 from dichloro(disilylamido)indium as a radical, in the gas", "ligands": {"NSi2H6": "disilylamido"}, "about": "Each species is calculated as one uncharged molecule in vacuum, in its lowest form found, whatever its form in a real solid, liquid or vapour. Molecules are chosen to fill series, and some have never been made.", "series": ["Loss of NSi2H6 from MCl2(NSi2H6) as a radical, in the gas", "Loss of X from InCl2X as a radical, in the gas"], "method": {"program": "The DFT code, in Gaussian basis sets, with all electrons and scalar relativity (X2C).", "structures": "Shapes, conformers and spins were searched with the learned potential OrbMol-v2. The lowest few of each spin were then relaxed in PBE0-D3(BJ), which also gave the harmonic vibrations. That used x2c-TZVPPall on C and H, and the energies' basis on other atoms.", "energies": "Single points on those structures, each with a search for lower electronic states, in x2c-TZVPPall (quadruple zeta from K on) with added diffuse functions, and with no counterpoise correction. Open shells are unrestricted, and so is a singlet where that lowers it. Each species has the spin that is lowest in ωB97M-V, which is the main method. ωB97M(2) is a double hybrid.", "CCSD(T)": "On restricted Hartree–Fock orbitals, in x2c-TZVPPall, plus MP2's change on going to x2c-QZVPPall with added diffuse functions. Hf to Hg instead have cc-pwCVTZ-PP and cc-pwCVQZ-PP, with core potentials. The valence is correlated, with any shells just under it, and the rest is frozen. It isn't extrapolated to a complete basis.", "thermal_terms": "An ideal gas at 1 bar, of rigid rotors with PBE0-D3(BJ)'s unscaled harmonic vibrations. The entropy of modes under about 100 cm⁻¹ is damped by Grimme's formula. Only one conformer counts, so entropies and free energies of floppy molecules are rough. All the methods share these terms, and the spin–orbit shift.", "charges_and_bond_orders": "Intrinsic charges and spin populations come from the DFT code's own form of intrinsic atomic orbitals, and bond orders are Wiberg–Mayer indices in similar orbitals.", "spin_orbit_coupling": "Its shift is that of self-consistent two-component PBE0, in a triple-zeta basis with spin–orbit core potentials on heavy atoms. A light degenerate radical has its first-order lowering instead, and a free F, Cl or Br atom has its hydride's shift plus that lowering (an atom's from the DFT code's built-in PBE atom)."}, "check_against_measurements": "This reaction counts as unchecked, as the check had too few cases like it. On 36 measured main-group bond enthalpies (nearly all to H, halogens or alkyls, and none of them to Ga or In), ωB97M-V is off by a mean of 10 kJ/mol (3.1%), and passes the marks that were set beforehand.", "check_of_the_search": "Of 139 random reactions that were searched again, with 2.5 times the effort and other random starts, 0 of 263 species and 2 of 32 saddles came out over 4 kJ/mol lower. The largest fall in a barrier was 41 kJ/mol (13%). The reaction enthalpies moved by a mean of 0.1 kJ/mol (0.04%). That leaves out 1 whose repeat hadn't ended.", "products_less_reactants": {"enthalpy_at_298_K_kJ_per_mol": {"ωB97M-V": 314.8, "PBE0-D3(BJ)": 297.5, "r²SCAN-D4": 284.1, "ωB97M(2)": 325.4, "CCSD(T)": 323.8}, "agreement": "The 5 values agree on its sign. They span 41 kJ/mol, or 13% of ωB97M-V's.", "its_parts_kJ_per_mol": {"ωB97M-V electronic energy": 324.0, "spin–orbit shift": 0.1, "PBE0-D3(BJ) zero-point energy": -10.0, "heating to 298 K": 0.6}, "PBE0-D3(BJ)_entropy_at_298_K_J_per_mol_K": 191, "ωB97M-V_Gibbs_energy_at_1_bar_kJ_per_mol": {"298 K": 258, "500 K": 218, "700 K": 178}, "D3(BJ)_dispersion's_part_of_PBE0's_value_kJ_per_mol": 14.5}, "the_broken_bond_in_PBE0-D3(BJ)": {"ligand": "NSi2H6", "distances_Å": {"In–N": 2.016}, "bond_order": 0.84, "relaxed_force_constant_N_per_m": 284, "ligand's_intrinsic_charge_e": -0.35, "ligand's_Bader_charge_e": -0.5, "electronic_energy_to_part_the_unrelaxed_fragments_kJ_per_mol": 317, "their_relaxation_afterwards_kJ_per_mol": {"the rest": -3, "the ligand": -9}}, "ceilings_on_the_rate": {"method": "A rough ceiling, as no path was searched: the equilibrium constant, times the rate at which the two products would rejoin if every collision of hard spheres 5 Å across did so, and at most kT/h. A barrier to rejoining, a change of spin or the need to line up makes the real rate lower, perhaps by powers of ten. It's the forward rate alone, in the high-pressure limit, so a small molecule at a reactor's pressure can be far slower, and a surface far faster. The rates aren't checked against measurements, and an error of 10 kJ/mol changes one 8-fold at 300 °C. The methods share their entropies, whose error can be tenfold too, and isn't in the spread.", "200 °C": {"log10_of_the_rate_per_s": {"ωB97M-V": -14.9, "PBE0-D3(BJ)": -13.0, "r²SCAN-D4": -11.5, "ωB97M(2)": -16.1, "CCSD(T)": -15.9}, "spread_across_methods_in_powers_of_ten": 4.6, "in_ωB97M-V": {"set_by": "the products' parting", "ΔH_kJ_per_mol": 313, "log10_of_the_prefactor_of_exp(−ΔH/RT)_per_s": 19.7}}, "300 °C": {"log10_of_the_rate_per_s": {"ωB97M-V": -8.8, "PBE0-D3(BJ)": -7.3, "r²SCAN-D4": -6.0, "ωB97M(2)": -9.8, "CCSD(T)": -9.6}, "spread_across_methods_in_powers_of_ten": 3.8, "in_ωB97M-V": {"set_by": "the products' parting", "ΔH_kJ_per_mol": 312, "log10_of_the_prefactor_of_exp(−ΔH/RT)_per_s": 19.6}}, "400 °C": {"log10_of_the_rate_per_s": {"ωB97M-V": -4.6, "PBE0-D3(BJ)": -3.2, "r²SCAN-D4": -2.2, "ωB97M(2)": -5.4, "CCSD(T)": -5.3}, "spread_across_methods_in_powers_of_ten": 3.2, "in_ωB97M-V": {"set_by": "the products' parting", "ΔH_kJ_per_mol": 310, "log10_of_the_prefactor_of_exp(−ΔH/RT)_per_s": 19.5}}}, "species": [{"species": "InCl2(NSi2H6)", "name": "dichloro(disilylamido)indium", "formula": "H6Cl2InNSi2", "spin": "singlet", "starts_relaxed": {"by the learned potential": 24, "by DFT, until clearly higher": 3}, "in_PBE0-D3(BJ)": {"bonds_to_the_centre": [{"ligand": "Cl", "count": 2, "distances_Å": {"In–Cl": 2.308}, "bond_order": 0.91, "relaxed_force_constant_N_per_m": 219, "ligand's_intrinsic_charge_e": -0.36}, {"ligand": "NSi2H6", "count": 1, "distances_Å": {"In–N": 2.016}, "bond_order": 0.84, "relaxed_force_constant_N_per_m": 284, "ligand's_intrinsic_charge_e": -0.35}], "angles_degrees": {"Cl–In–Cl": [119], "Cl–In–N": [117, 124]}, "centre's_charge_e": {"intrinsic": 1.06, "Bader": 1.63}, "dipole_moment_D": 1.41, "highest_filled_level_eV": -7.99, "orbital_gap_eV": 5.52, "zero_point_energy_kJ_per_mol": 153.1, "entropy_at_298_K_J_per_mol_K": 446, "strongest_harmonic_infrared_bands_[cm⁻¹,km/mol]": [[903, 293], [935, 662], [958, 182], [989, 192], [2215, 409]], "atoms_Å": "In 0.000 0.000 0.000; Cl -0.720 -2.128 0.528; Cl -1.420 1.771 0.357; Si 2.818 -1.259 -1.007; N 1.862 0.171 -0.754; Si 2.519 1.731 -1.137; H 2.133 -2.211 -1.918; H 4.101 -0.824 -1.620; H 3.100 -1.961 0.272; H 1.504 2.758 -0.788; H 3.764 1.988 -0.367; H 2.843 1.836 -2.584"}}, {"species": "InCl2", "name": "indium dichloride", "formula": "Cl2In", "spin": "doublet", "⟨S²⟩_in_ωB97M-V": 0.755, "starts_relaxed": {"by the learned potential": 8, "by DFT, until clearly higher": 3}, "in_PBE0-D3(BJ)": {"bonds_to_the_centre": [{"ligand": "Cl", "count": 2, "distances_Å": {"In–Cl": 2.352}, "bond_order": 0.95, "relaxed_force_constant_N_per_m": 178, "ligand's_intrinsic_charge_e": -0.36}], "angles_degrees": {"Cl–In–Cl": [119]}, "centre's_charge_e": {"intrinsic": 0.72, "Bader": 1.12}, "centre's_intrinsic_spin_population": 0.67, "dipole_moment_D": 2.57, "highest_filled_level_eV": -7.11, "orbital_gap_eV": 2.65, "zero_point_energy_kJ_per_mol": 4.5, "entropy_at_298_K_J_per_mol_K": 312, "strongest_harmonic_infrared_bands_[cm⁻¹,km/mol]": [[320, 19], [349, 82]], "atoms_Å": "In 0.000 0.000 0.000; Cl -2.211 -0.617 0.513; Cl 1.285 -1.389 -1.397"}}, {"species": "NSi2H6", "name": "disilylaminyl radical", "formula": "H6NSi2", "smiles": "[SiH3][N][SiH3]", "spin": "doublet", "⟨S²⟩_in_ωB97M-V": 0.754}], "run_times": ["search over shapes, conformers and spins, with the learned potential OrbMol-v2, 3 runs (3 to 12 atoms): 12 to 34 s each on 4 vCPUs (AMD EPYC).", "PBE0-D3(BJ) relaxations and vibrations, in the DFT code (12 atoms): 309 s on 8 vCPUs (AMD EPYC).", "single points in four functionals, with PBE0's charges and bond orders, in the DFT code (12 atoms): 82 s on 8 vCPUs (AMD EPYC).", "PBE0-D3(BJ) relaxations and vibrations, in the DFT code, 2 runs (3 to 9 atoms): 34 to 102 s each on 4 vCPUs (AMD EPYC).", "single points in four functionals, with PBE0's charges and bond orders, in the DFT code, 2 runs (3 to 9 atoms): 33 to 43 s each on 4 vCPUs (AMD EPYC).", "PBE0 single points without and with spin–orbit coupling, in the DFT code, 3 runs (3 to 12 atoms): 20 to 111 s each on 4 vCPUs (AMD EPYC).", "CCSD(T) in a triple-zeta basis, and MP2 in a quadruple-zeta one, in the DFT code (12 atoms): 68 s on 16 vCPUs (AMD EPYC).", "CCSD(T) in a triple-zeta basis, and MP2 in a quadruple-zeta one, in the DFT code, 2 runs (3 to 9 atoms): 14 to 49 s each on 8 vCPUs (AMD EPYC).", "PBE0-D3(BJ) single points of the two unrelaxed fragments, in the DFT code (3 atoms): 9 s on 4 vCPUs (AMD EPYC)."]}